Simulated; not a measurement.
{"formula": "YPd3", "space_group": "I4/mmm", "property": "orbital make-up of the electronic states", "method": {"name": "r²SCAN, with Löwdin's projections of the states", "program": "our DFT code", "known_error": "In our tests on 61 crystals, our DFT code and VASP agreed within 0.05 eV on a centre and 1 point on a share nine times in ten, but another choice of orbitals often changes a share by 10 to 60% of itself, and typically moves a centre by 0.1 eV, or by 0.3 for an early metal's d and 0.7 for a metal's p."}, "notes": ["Our DFT code projects the states on free atoms' orbitals, made orthogonal by Löwdin's method, and our own script averages over energy, so counts and shares are approximate.", "A shell's centre is the mean energy of the middle 80% of its filled states, over all its element's atoms, and its marks are the means around their 10% and 90% points. Its count includes its share of the bonds, so a formally empty shell has one too.", "Energies are from the Fermi level, and states are counted down to −12 eV, or −17 for Y 4d. A shell may have gaps between its marks, so its centre is a mean and needn't be a level. Weight in a distant band can pull a mark far out, and the centre too.", "Densities of states are of both spins, and are converged to about 5%, except beside narrow peaks and in dips. Those at the Fermi level are averaged over about 0.1 eV, so beside a steep edge they take in its tail.", "The rest of the states lies in shells that aren't named, such as most elements' outer s, or in no orbital, as between the atoms. Most metals' empty p shells aren't projected on, so their neighbours' counts and shares take in part of that weight.", "The d shell of Y is wide enough to take in part of the neighbours' states, so its weight in the filled states and at the Fermi level can be too high."], "values": {"filled_shells": {"Y 4d": {"electrons_per_atom": 1.9, "centre_eV": -2.96, "lower_mark_eV": -4.5, "upper_mark_eV": -0.6}, "Pd 4d": {"electrons_per_atom": 9.3, "centre_eV": -2.77, "lower_mark_eV": -4.3, "upper_mark_eV": -1.2}}, "states_at_the_fermi_level_per_eV_per_atom": 0.43, "mean_states_per_eV_per_atom_in_ranges_from_the_fermi_level": {"−1.5 to 0 eV": 0.84, "−0.3 to 0 eV": 0.31, "0 to 0.3 eV": 0.4, "0 to 1.5 eV": 0.27}, "shares_at_the_fermi_level_percent": {"Y 4d": 33, "Pd 4d": 32, "the rest": 35}, "states_at_the_fermi_level_per_eV_per_atom_of_its_element": {"Y 4d": 0.58, "Pd 4d": 0.18}}, "structure": {"cell": {"a": 4.126, "c": 16.221}, "sites": [["Y", "4e", 0, 0, 0.1253], ["Pd", "4c", 0, 0.5, 0], ["Pd", "4d", 0, 0.5, 0.25], ["Pd", "4e", 0, 0, 0.3755]], "relaxed_in": "r²SCAN", "starting_structure": "a calculated one from the Alexandria database"}, "ground_state": {"method": "r²SCAN", "program": "our DFT code", "energy_above_hull_meV_per_atom": 44, "magnetic_order": "none"}, "notes_on_the_results": {"notes": ["Within 1.5 eV of the Fermi level the density of states, per eV and atom and averaged over about 0.1 eV, is highest (1.69) at the lower end of that range. Within 1.5 eV of the Fermi level it is lowest (0.21) at +1.40 eV.", "The remaining notes are on the crystal's structure and ground state.", "The crystal lies 44 meV per atom above another structure of this formula, a measured one (COD 1522384) in space group Pm-3m."]}, "run_times": {"this_property": ["Our DFT code, r²SCAN single point with density of states (8 atoms, 9×9×9 k-mesh, 17×17×17 k-mesh for the density of states): 32 s on 16 vCPUs (Intel Xeon)."]}}